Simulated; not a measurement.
{"formula": "Rb2KNpF8", "space_group": "I-4m2", "property": "magnetic ground state among collinear orders", "method": {"name": "r²SCAN+U (U = 1 eV on Np)", "program": "dft", "known_error": "Our tests don't give its error for the magnetic order of a compound of Np or Pu, and it can choose the wrong order, or give one to a crystal that really has none."}, "notes": ["The moments are spins alone, and a site's is that within a sphere whose radius is about 0.4 of its atom's shortest bond.", "The values with spin–orbit coupling rest on a further run, with no atom moved and the spins started along c. All the others leave it out. A small change in an actinide's spin doesn't show that the coupling matters little.", "The moments on neptunium are the spins alone, without the orbital moment, which opposes the spin and is usually as large or larger. The real moments on neptunium, and their order, may be quite different, or they may vanish.", "With spin–orbit coupling a gap in r²SCAN+U is usually too narrow, so it needn't be nearer the real one than the gap without."], "caution": "Some of these results are doubtful; see the notes after them.", "values": {"magnetic_order": "ferromagnetic", "kind_of_order_is_decided_in_this_method": false, "net_moment_μB_per_formula_unit": 2.0, "magnetisation_T": 0.11, "site_moments_μB": {"Np": 1.8}, "with_spin_orbit": {"sizes_of_spin_moments_μB": {"Np": 1.69}, "net_spin_moment_μB_per_formula_unit": 1.89}, "without_it_on_the_same_k_points": {"sizes_of_spin_moments_μB": {"Np": 1.8}, "net_spin_moment_μB_per_formula_unit": 2.0}, "list_of_orders": [{"order": "spins opposed in none of the Np–Np pairs at 6.12 Å and all at 7.32 Å", "energy_meV_per_magnetic_atom": -0.1}, {"order": "spins opposed in all of the Np–Np pairs at 6.12 Å and half at 7.32 Å", "energy_meV_per_magnetic_atom": 0.0}, {"order": "parallel spins", "energy_meV_per_magnetic_atom": 0}, {"order": "spins opposed in half of the Np–Np pairs at 6.12 Å and half at 7.32 Å", "energy_meV_per_magnetic_atom": 0.0}]}, "structure": {"cell": {"a": 6.122, "c": 11.81}, "sites": [["Rb", "2a", 0, 0, 0], ["Rb", "2c", 0, 0.5, 0.25], ["K", "2b", 0, 0, 0.5], ["Np", "2d", 0, 0.5, 0.75], ["F", "16j", 0.2039, 0.2914, 0.6424]], "relaxed_in": "r²SCAN+U (U = 1 eV on Np)", "starting_structure": "a calculated one from the Alexandria database"}, "ground_state": {"method": "r²SCAN+U", "program": "dft", "energy_above_hull_meV_per_atom": 3}, "notes_on_the_results": {"notes": ["By their coarse meshes of k-points, the list's energies can be several meV off.", "The lowest orders that were compared lie within 1 meV per magnetic atom of each other, so in this method the crystal would order only below about 10 K, if at all, unless other pairs of spins couple more strongly.", "The magnetic order is undecided, since the lowest states are too close to rank with confidence. One of them has opposed spins and no net moment, and the values are for another.", "This is the lowest state found from five collinear starts. The list's distances and energies, per Np, are from rougher runs with fewer k-points, on the structure relaxed from parallel spins. With the full k-points, and relaxed only where that promised a gain, the best other state lies within 0.1 meV per Np of it. The list leaves out the state without moments, which lies at +1633.", "The electrons with a U may settle in several states, and this is the lowest that a search found in this cell. The orbitals with a U have less symmetry than the starting structure, and the atoms were free to follow. A run that starts from free atoms' orbitals, with high parallel spins, ends instead in a metal. That lies 34 meV per atom above the lowest state that a search of the orbitals finds, with both on a starting guess that a learned potential had relaxed and DFT hadn't."]}}